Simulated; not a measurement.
{"formula": "AgGeTe2", "space_group": "Pmn2_1", "property": "plasma frequency and Fermi velocity", "method": {"name": "r²SCAN+rVV10", "program": "The DFT code and BoltzTraP2 26.3.1", "known_error": "In our tests on 28 metals, its plasma frequencies missed the measured ones by 13% in the median and were mostly too high, most of all in the magnets Fe and FeSn, at 1.7 and 2.6 times the measured."}, "notes": ["BoltzTraP2 interpolated the bands from 2730 irreducible k-points. The sums over the Fermi surface are at 300 K, without spin–orbit coupling. The plasma frequency is Drude's, unscreened. All electrons are taken to have one mean free path λ, which isn't calculated. Correlations that make electrons heavier are left out."], "values": {"plasma_frequency_eV": 2.97, "rms_fermi_velocity_1e5_m_per_s": 4.56, "resistivity_times_mean_free_path_1e-16_ohm_m2": 31.0, "lowest_plasma_frequency_eV": 0.79, "highest_plasma_frequency_eV": 4.76, "resistivity_times_mean_free_path_along_best_axis_1e-16_ohm_m2": 14.2, "resistivity_times_mean_free_path_along_worst_axis_1e-16_ohm_m2": 231}, "structure": {"cell": {"a": 5.231, "b": 6.639, "c": 6.719}, "sites": [["Ag", "2a", 0, 0.097, 0], ["Ge", "2a", 0, 0.404, 0.4279], ["Te", "2a", 0, 0.0115, 0.3987], ["Te", "2a", 0, 0.4845, 0.8356]], "relaxed_in": "r²SCAN+rVV10", "starting_structure": "a calculated one from the Alexandria database"}, "ground_state": {"method": "r²SCAN+rVV10", "program": "dft", "energy_above_hull_meV_per_atom": 90, "magnetic_order": "none"}, "notes_on_the_results": {"notes": ["The plasma frequency is 4.76 eV along a, 1.77 along c and 0.79 along b, with a root mean square of 2.97. On their own k-mesh, these sums have 0.47 states per eV and atom at the Fermi level.", "The resistivity times λ is 14.2 × 10⁻¹⁶ Ω m² along a, 45.9 along c and 231 along b, with a harmonic mean of 31.0."]}, "run_times": {"this_property": ["r²SCAN+rVV10 single point with band energies, 10 runs (8 atoms, 200 k-points): from 12 s (bands at 63 k-points) to 63 s (bands at 1,365 k-points) on 16 vCPUs, summing to 4.9 min.", "BoltzTraP2, band interpolation and Boltzmann transport, 5 runs (8 atoms, 4 bands): from 3 s (63 irreducible k-points) to 38 s (2,730 irreducible k-points) on 4 vCPUs (AMD EPYC), summing to 52 s.", "Together these used 81 vCPU-minutes."]}}